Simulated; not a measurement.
{"series": "Core levels of the products of the adsorption of N2O on the metals, nitrides and oxides that meet in selective deposition", "what_changes": "the surface", "about": "These values are gathered from the members' own records, and the series may have further members that aren't given here. A pair of members is compared in the methods that have both. The methods disagree on it if two put it in opposite orders, each by more than any stated margin, and it's otherwise too close to tell if one is within that margin. Signs are counted likewise. A percentage is null where the mean size is within the margin. Agreement between methods doesn't show that they're right.", "quantities": [{"quantity": "O 1s binding energy from the Fermi level, in eV", "methods_and_checks": ["Plane-wave PAW DFT in VASP 6.6.1, as the difference of total energies with and without a core hole, corrected on a surface for the hole's periodic images. Each functional takes the same structure, which r²SCAN+rVV10 in our DFT code relaxed, mostly from a learned potential's proposal. Each element's binding energies are tied to one measured line, so the functionals' agreement on their size shows little, and it's their changes between members that test them. The runs have a frozen core, and on our test molecules r²SCAN's 2p shifts of Al, Si, P and S were on average 6 to 7% larger than all-electron PySCF's, by up to 0.6 eV, and some metals' were off by as large a share or more. A small shift whose initial- and final-state parts nearly cancel can be off by a larger one. A member with unlike atoms of an element gives the sort that its note names. Unless the quantity names an element, that atom can be of another element from one member to the next, as the one that binds comes first. Outside metals each face has its own zero, its vacuum level, so a change of binding energy between faces includes that of their potentials, and spectra wouldn't show it as it stands. Members can differ in their site and coverage, and their own records have the known errors."], "members": [{"member": "bare Cu(111)", "note": "1s of O, bonded to 3 Cu of the surface", "r²SCAN": 528.71, "RPBE": 528.84, "PBEsol": 529.06}, {"member": "bare Co(0001)", "note": "1s of O, bonded to 3 Co of the surface", "r²SCAN": 529.19, "RPBE": 529.49, "PBEsol": 529.73}, {"member": "bare Ru(0001)", "note": "1s of O, bonded to 3 Ru of the surface", "r²SCAN": 530.34, "RPBE": 530.45, "PBEsol": 530.66}, {"member": "Ru(0001), with a quarter layer of O in hcp hollows (2×2)", "note": "1s of O, bonded to 3 Ru of the surface", "r²SCAN": 529.94, "RPBE": 530.07, "PBEsol": 530.29}, {"member": "bare Mo(110)", "note": "1s of O, bonded to 3 Mo of the surface", "r²SCAN": 530.21, "RPBE": 530.29, "PBEsol": 530.49}, {"member": "Mo(110), with half a layer of O in threefold hollows (2×1)", "note": "1s of O, bonded to 3 Mo of the surface", "r²SCAN": 530.05, "RPBE": 530.13, "PBEsol": 530.34}, {"member": "bare W(110)", "note": "1s of O, bonded to 3 W of the surface; its sort is unchecked against measurements", "r²SCAN": 530.53, "RPBE": 530.61, "PBEsol": 530.8}, {"member": "bare TiN(100)", "note": "1s of O, bonded to Ti of the surface; its sort is unchecked against measurements", "r²SCAN": 528.95, "RPBE": 528.96, "PBEsol": 529.08}, {"member": "TiN(111), with a full layer of O in the places of the next N, and H on one O in three", "note": "1s of O, bonded to Ti of the surface; its sort is unchecked against measurements", "r²SCAN": 529.19, "RPBE": 529.19, "PBEsol": 529.29}], "agreement": {"margin": 0.1, "all methods": {"on_each_member's_sign": {"agree": 9, "disagree": 0}, "on_each_pair's_order": {"agree": 33, "disagree": 0, "too_close_to_tell": 3}}, "RPBE against r²SCAN": {"on_each_member's_sign": {"agree": 9, "disagree": 0}, "on_each_pair's_order": {"agree": 34, "disagree": 0, "too_close_to_tell": 2}, "mean_difference": 0.102, "mean_absolute_difference_as_percent_of_the_mean_size": 0.0, "mean_absolute_difference_in_changes_between_members_as_percent_of_their_mean_size": 11.8}, "PBEsol against r²SCAN": {"on_each_member's_sign": {"agree": 9, "disagree": 0}, "on_each_pair's_order": {"agree": 33, "disagree": 0, "too_close_to_tell": 3}, "mean_difference": 0.292, "mean_absolute_difference_as_percent_of_the_mean_size": 0.1, "mean_absolute_difference_in_changes_between_members_as_percent_of_their_mean_size": 18.3}}}, {"quantity": "shift from free N2O's O bonded to N, in eV", "methods_and_checks": ["Plane-wave PAW DFT in VASP 6.6.1, as the difference of total energies with and without a core hole, corrected on a surface for the hole's periodic images. Each functional takes the same structure, which r²SCAN+rVV10 in our DFT code relaxed, mostly from a learned potential's proposal. Each element's binding energies are tied to one measured line, so the functionals' agreement on their size shows little, and it's their changes between members that test them. The runs have a frozen core, and on our test molecules r²SCAN's 2p shifts of Al, Si, P and S were on average 6 to 7% larger than all-electron PySCF's, by up to 0.6 eV, and some metals' were off by as large a share or more. A small shift whose initial- and final-state parts nearly cancel can be off by a larger one. A member with unlike atoms of an element gives the sort that its note names. Unless the quantity names an element, that atom can be of another element from one member to the next, as the one that binds comes first. Outside metals each face has its own zero, its vacuum level, so a change of binding energy between faces includes that of their potentials, and spectra wouldn't show it as it stands. Members can differ in their site and coverage, and their own records have the known errors."], "members": [{"member": "bare Cu(111)", "note": "1s of O, bonded to 3 Cu of the surface; counted from free N2O's O bonded to N", "r²SCAN": -8.24, "RPBE": -8.19, "PBEsol": -7.84}, {"member": "bare Co(0001)", "note": "1s of O, bonded to 3 Co of the surface; counted from free N2O's O bonded to N", "r²SCAN": -7.6, "RPBE": -7.37, "PBEsol": -6.99}, {"member": "bare Ru(0001)", "note": "1s of O, bonded to 3 Ru of the surface; counted from free N2O's O bonded to N", "r²SCAN": -6.41, "RPBE": -6.33, "PBEsol": -5.99}, {"member": "Ru(0001), with a quarter layer of O in hcp hollows (2×2)", "note": "1s of O, bonded to 3 Ru of the surface; counted from free N2O's O bonded to N", "r²SCAN": -6.66, "RPBE": -6.55, "PBEsol": -6.22}, {"member": "bare Mo(110)", "note": "1s of O, bonded to 3 Mo of the surface; counted from free N2O's O bonded to N", "r²SCAN": -6.96, "RPBE": -6.91, "PBEsol": -6.59}, {"member": "Mo(110), with half a layer of O in threefold hollows (2×1)", "note": "1s of O, bonded to 3 Mo of the surface; counted from free N2O's O bonded to N", "r²SCAN": -6.66, "RPBE": -6.61, "PBEsol": -6.33}, {"member": "bare W(110)", "note": "1s of O, bonded to 3 W of the surface; counted from free N2O's O bonded to N; its sort is unchecked against measurements", "r²SCAN": -6.36, "RPBE": -6.35, "PBEsol": -6.1}, {"member": "bare TiN(100)", "note": "1s of O, bonded to Ti of the surface; counted from free N2O's O bonded to N; its sort is unchecked against measurements", "r²SCAN": -10.15, "RPBE": -10.05, "PBEsol": -9.83}, {"member": "TiN(111), with a full layer of O in the places of the next N, and H on one O in three", "note": "1s of O, bonded to Ti of the surface; counted from free N2O's O bonded to N; its sort is unchecked against measurements", "r²SCAN": -9.13, "RPBE": -9.11, "PBEsol": -8.97}, {"member": "Si(100)-(2×1), with one H on each dimer atom", "note": "1s of O, bonded to 2 Si of the surface; counted from free N2O's O bonded to N", "r²SCAN": -5.81, "HSE06": -5.78, "PBEsol": -5.79}, {"member": "α-cristobalite SiO₂(101) with 2.4 OSiMe₃ and 2.4 OH per nm²", "note": "1s of O in N2O, bonded to N, and to Si of the surface; counted from free N2O's O bonded to N; its sort is unchecked against measurements", "r²SCAN": -4.37, "HSE06": -4.26, "PBEsol": -4.32}], "agreement": {"margin": 0.1, "all methods": {"on_each_member's_sign": {"agree": 11, "disagree": 0}, "on_each_pair's_order": {"agree": 53, "disagree": 0, "too_close_to_tell": 2}}, "PBEsol against r²SCAN": {"on_each_member's_sign": {"agree": 11, "disagree": 0}, "on_each_pair's_order": {"agree": 53, "disagree": 0, "too_close_to_tell": 2}, "mean_difference": 0.307, "mean_absolute_difference_as_percent_of_the_mean_size": 4.3, "mean_absolute_difference_in_changes_between_members_as_percent_of_their_mean_size": 11.1}, "RPBE against r²SCAN": {"on_each_member's_sign": {"agree": 9, "disagree": 0}, "on_each_pair's_order": {"agree": 34, "disagree": 0, "too_close_to_tell": 2}, "mean_difference": 0.0778, "mean_absolute_difference_as_percent_of_the_mean_size": 1.0, "mean_absolute_difference_in_changes_between_members_as_percent_of_their_mean_size": 4.7}, "HSE06 against r²SCAN": {"on_each_member's_sign": {"agree": 2, "disagree": 0}, "on_each_pair's_order": {"agree": 1, "disagree": 0}, "mean_difference": 0.07, "mean_absolute_difference_as_percent_of_the_mean_size": 1.4, "mean_absolute_difference_in_changes_between_members_as_percent_of_their_mean_size": 5.6}}}, {"quantity": "N 1s binding energy from the Fermi level, in eV", "methods_and_checks": ["Plane-wave PAW DFT in VASP 6.6.1, as the difference of total energies with and without a core hole, corrected on a surface for the hole's periodic images. Each functional takes the same structure, which r²SCAN+rVV10 in our DFT code relaxed, mostly from a learned potential's proposal. Each element's binding energies are tied to one measured line, so the functionals' agreement on their size shows little, and it's their changes between members that test them. The runs have a frozen core, and on our test molecules r²SCAN's 2p shifts of Al, Si, P and S were on average 6 to 7% larger than all-electron PySCF's, by up to 0.6 eV, and some metals' were off by as large a share or more. A small shift whose initial- and final-state parts nearly cancel can be off by a larger one. A member with unlike atoms of an element gives the sort that its note names. Unless the quantity names an element, that atom can be of another element from one member to the next, as the one that binds comes first. Outside metals each face has its own zero, its vacuum level, so a change of binding energy between faces includes that of their potentials, and spectra wouldn't show it as it stands. Members can differ in their site and coverage, and their own records have the known errors."], "members": [{"member": "bare Cu(111)", "note": "1s of N in N2, bonded to N, and to Cu of the surface", "r²SCAN": 400.67, "RPBE": 400.42, "PBEsol": 400.6}, {"member": "bare Co(0001)", "note": "1s of N in N2, bonded to N, and to Co of the surface", "r²SCAN": 400.11, "RPBE": 400.02, "PBEsol": 400.22}, {"member": "bare Ru(0001)", "note": "1s of N in N2, bonded to N, and to Ru of the surface", "r²SCAN": 400.35, "RPBE": 400.14, "PBEsol": 400.31}, {"member": "Ru(0001), with a quarter layer of O in hcp hollows (2×2)", "note": "1s of N in N2, bonded to N, and to Ru of the surface", "r²SCAN": 400.32, "RPBE": 400.11, "PBEsol": 400.28}, {"member": "bare Mo(110)", "note": "1s of N in N2, bonded to N, and to 3 Mo of the surface", "r²SCAN": 398.29, "RPBE": 398.34, "PBEsol": 398.56}, {"member": "Mo(110), with half a layer of O in threefold hollows (2×1)", "note": "1s of N in N2, bonded to N, and to Mo of the surface", "r²SCAN": 400.26, "RPBE": 400.05, "PBEsol": 400.23}, {"member": "bare W(110)", "note": "1s of N in N2, bonded to N, and to 3 W of the surface; its sort is unchecked against measurements", "r²SCAN": 398.43, "RPBE": 398.48, "PBEsol": 398.69}, {"member": "bare TiN(100)", "note": "1s of N in N2, bonded to N, and to Ti of the surface; its sort is unchecked against measurements", "r²SCAN": 400.4, "RPBE": 400.14, "PBEsol": 400.34}, {"member": "TiN(111), with a full layer of O in the places of the next N, and H on one O in three", "note": "1s of N in N2 (which has no bond to the surface), bonded to N; its own record has a doubt; its sort is unchecked against measurements", "r²SCAN": 400.76, "RPBE": 400.47, "PBEsol": 400.64}], "agreement": {"margin": 0.1, "all methods": {"on_each_member's_sign": {"agree": 9, "disagree": 0}, "on_each_pair's_order": {"agree": 26, "disagree": 0, "too_close_to_tell": 10}}, "RPBE against r²SCAN": {"on_each_member's_sign": {"agree": 9, "disagree": 0}, "on_each_pair's_order": {"agree": 27, "disagree": 0, "too_close_to_tell": 9}, "mean_difference": -0.158, "mean_absolute_difference_as_percent_of_the_mean_size": 0.0, "mean_absolute_difference_in_changes_between_members_as_percent_of_their_mean_size": 15.1}, "PBEsol against r²SCAN": {"on_each_member's_sign": {"agree": 9, "disagree": 0}, "on_each_pair's_order": {"agree": 27, "disagree": 0, "too_close_to_tell": 9}, "mean_difference": 0.0311, "mean_absolute_difference_as_percent_of_the_mean_size": 0.0, "mean_absolute_difference_in_changes_between_members_as_percent_of_their_mean_size": 16.8}}}, {"quantity": "shift from free N2O's N bonded to N, in eV", "methods_and_checks": ["Plane-wave PAW DFT in VASP 6.6.1, as the difference of total energies with and without a core hole, corrected on a surface for the hole's periodic images. Each functional takes the same structure, which r²SCAN+rVV10 in our DFT code relaxed, mostly from a learned potential's proposal. Each element's binding energies are tied to one measured line, so the functionals' agreement on their size shows little, and it's their changes between members that test them. The runs have a frozen core, and on our test molecules r²SCAN's 2p shifts of Al, Si, P and S were on average 6 to 7% larger than all-electron PySCF's, by up to 0.6 eV, and some metals' were off by as large a share or more. A small shift whose initial- and final-state parts nearly cancel can be off by a larger one. A member with unlike atoms of an element gives the sort that its note names. Unless the quantity names an element, that atom can be of another element from one member to the next, as the one that binds comes first. Outside metals each face has its own zero, its vacuum level, so a change of binding energy between faces includes that of their potentials, and spectra wouldn't show it as it stands. Members can differ in their site and coverage, and their own records have the known errors."], "members": [{"member": "bare Cu(111)", "note": "1s of N in N2, bonded to N, and to Cu of the surface; counted from free N2O's N bonded to N", "r²SCAN": -3.0, "RPBE": -3.24, "PBEsol": -2.95}, {"member": "bare Co(0001)", "note": "1s of N in N2, bonded to N, and to Co of the surface; counted from free N2O's N bonded to N", "r²SCAN": -3.39, "RPBE": -3.47, "PBEsol": -3.15}, {"member": "bare Ru(0001)", "note": "1s of N in N2, bonded to N, and to Ru of the surface; counted from free N2O's N bonded to N", "r²SCAN": -3.12, "RPBE": -3.26, "PBEsol": -2.98}, {"member": "Ru(0001), with a quarter layer of O in hcp hollows (2×2)", "note": "1s of N in N2, bonded to N, and to Ru of the surface; counted from free N2O's N bonded to N", "r²SCAN": -2.99, "RPBE": -3.14, "PBEsol": -2.88}, {"member": "bare Mo(110)", "note": "1s of N in N2, bonded to N, and to 3 Mo of the surface; counted from free N2O's N bonded to N", "r²SCAN": -5.6, "RPBE": -5.48, "PBEsol": -5.17}, {"member": "Mo(110), with half a layer of O in threefold hollows (2×1)", "note": "1s of N in N2, bonded to N, and to Mo of the surface; counted from free N2O's N bonded to N", "r²SCAN": -3.16, "RPBE": -3.32, "PBEsol": -3.08}, {"member": "bare W(110)", "note": "1s of N in N2, bonded to N, and to 3 W of the surface; counted from free N2O's N bonded to N; its sort is unchecked against measurements", "r²SCAN": -5.17, "RPBE": -5.1, "PBEsol": -4.86}, {"member": "bare TiN(100)", "note": "1s of N in N2, bonded to N, and to Ti of the surface; counted from free N2O's N bonded to N; its sort is unchecked against measurements", "r²SCAN": -5.41, "RPBE": -5.5, "PBEsol": -5.22}, {"member": "TiN(111), with a full layer of O in the places of the next N, and H on one O in three", "note": "1s of N in N2 (which has no bond to the surface), bonded to N; counted from free N2O's N bonded to N; its own record has a doubt; its sort is unchecked against measurements", "r²SCAN": -4.27, "RPBE": -4.45, "PBEsol": -4.28}, {"member": "Si(100)-(2×1), with one H on each dimer atom", "note": "1s of N in N2 (which has no bond to the surface), bonded to N; counted from free N2O's N bonded to N; its own record has a doubt. Its energy was slow to settle, probably as electrons drifted into a level that the hole pulls down, so every functional's value may include some or all of that transfer.", "r²SCAN": -2.58, "HSE06": -2.26, "PBEsol": -2.6}, {"member": "α-cristobalite SiO₂(101) with 2.4 OSiMe₃ and 2.4 OH per nm²", "note": "1s of N in N2O, bonded to N, and to C of the surface; counted from free N2O's N bonded to N; its own record has a doubt; its sort is unchecked against measurements. Its energy was slow to settle, probably as electrons drifted into a level that the hole pulls down, so every functional's value may include some or all of that transfer.", "r²SCAN": -3.37, "HSE06": -3.42, "PBEsol": -3.31}], "agreement": {"margin": 0.1, "all methods": {"on_each_member's_sign": {"agree": 11, "disagree": 0}, "on_each_pair's_order": {"agree": 47, "disagree": 0, "too_close_to_tell": 8}}, "PBEsol against r²SCAN": {"on_each_member's_sign": {"agree": 11, "disagree": 0}, "on_each_pair's_order": {"agree": 48, "disagree": 0, "too_close_to_tell": 7}, "mean_difference": 0.144, "mean_absolute_difference_as_percent_of_the_mean_size": 3.9, "mean_absolute_difference_in_changes_between_members_as_percent_of_their_mean_size": 13.1}, "RPBE against r²SCAN": {"on_each_member's_sign": {"agree": 9, "disagree": 0}, "on_each_pair's_order": {"agree": 31, "disagree": 0, "too_close_to_tell": 5}, "mean_difference": -0.0944, "mean_absolute_difference_as_percent_of_the_mean_size": 3.4, "mean_absolute_difference_in_changes_between_members_as_percent_of_their_mean_size": 10.5}, "HSE06 against r²SCAN": {"on_each_member's_sign": {"agree": 2, "disagree": 0}, "on_each_pair's_order": {"agree": 1, "disagree": 0}, "mean_difference": 0.135, "mean_absolute_difference_as_percent_of_the_mean_size": 6.2, "mean_absolute_difference_in_changes_between_members_as_percent_of_their_mean_size": 46.8}}}, {"quantity": "shift from the substrate's own line, of a surface atom that the species has changed, in eV", "methods_and_checks": ["Plane-wave PAW DFT in VASP 6.6.1, as the difference of total energies with and without a core hole, corrected on a surface for the hole's periodic images. Each functional takes the same structure, which r²SCAN+rVV10 in our DFT code relaxed, mostly from a learned potential's proposal. Each element's binding energies are tied to one measured line, so the functionals' agreement on their size shows little, and it's their changes between members that test them. The runs have a frozen core, and on our test molecules r²SCAN's 2p shifts of Al, Si, P and S were on average 6 to 7% larger than all-electron PySCF's, by up to 0.6 eV, and some metals' were off by as large a share or more. A small shift whose initial- and final-state parts nearly cancel can be off by a larger one. A member with unlike atoms of an element gives the sort that its note names. Unless the quantity names an element, that atom can be of another element from one member to the next, as the one that binds comes first. Outside metals each face has its own zero, its vacuum level, so a change of binding energy between faces includes that of their potentials, and spectra wouldn't show it as it stands. Members can differ in their site and coverage, and their own records have the known errors."], "members": [{"member": "bare Cu(111)", "note": "2p3/2 of surface Cu bonded to 9 Cu, and to O of the species", "r²SCAN": -0.38, "RPBE": -0.36, "PBEsol": -0.35}, {"member": "bare Co(0001)", "note": "2p3/2 of surface Co bonded to 9 Co, and to O of the species; its own record has a doubt", "r²SCAN": 0.03, "RPBE": 0.01, "PBEsol": -0.01}, {"member": "bare Ru(0001)", "note": "3d5/2 of surface Ru bonded to 9 Ru, and to O of the species", "r²SCAN": -0.02, "RPBE": -0.03, "PBEsol": -0.02}, {"member": "Ru(0001), with a quarter layer of O in hcp hollows (2×2)", "note": "3d5/2 of surface Ru bonded to 9 Ru, and to O of the species", "r²SCAN": -0.12, "RPBE": -0.12, "PBEsol": -0.11}, {"member": "bare Mo(110)", "note": "3d5/2 of surface Mo bonded to 10 Mo, and to O of the species", "r²SCAN": -0.06, "RPBE": -0.08, "PBEsol": -0.09}, {"member": "Mo(110), with half a layer of O in threefold hollows (2×1)", "note": "3d5/2 of surface Mo bonded to O and 10 Mo, and to O of the species", "r²SCAN": 0.37, "RPBE": 0.32, "PBEsol": 0.32}, {"member": "bare W(110)", "note": "4f7/2 of surface W bonded to 10 W, and to O of the species; its sort is unchecked against measurements", "r²SCAN": -0.09, "RPBE": -0.1, "PBEsol": -0.09}, {"member": "bare TiN(100)", "note": "2p3/2 of surface Ti bonded to 5 N, and to O of the species; its sort is unchecked against measurements", "r²SCAN": 0.37, "RPBE": 0.28, "PBEsol": 0.23}, {"member": "TiN(111), with a full layer of O in the places of the next N, and H on one O in three", "note": "2p3/2 of surface Ti bonded to 3 O, and to O of the species; its sort is unchecked against measurements", "r²SCAN": 0.83, "RPBE": 0.68, "PBEsol": 0.61}, {"member": "Si(100)-(2×1), with one H on each dimer atom", "note": "2p3/2 of surface Si bonded to H and 2 Si, and to O of the species", "r²SCAN": 1.19, "HSE06": 1.16, "PBEsol": 1.04}, {"member": "α-cristobalite SiO₂(101) with 2.4 OSiMe₃ and 2.4 OH per nm²", "note": "2p3/2 of surface Si bonded to O and 2 C, and to O of the species; its sort is unchecked against measurements", "r²SCAN": -1.39, "HSE06": -1.37, "PBEsol": -1.23}], "agreement": {"margin": 0.1, "all methods": {"on_each_member's_sign": {"agree": 7, "disagree": 0, "too_close_to_tell": 4}, "on_each_pair's_order": {"agree": 44, "disagree": 0, "too_close_to_tell": 11}}, "PBEsol against r²SCAN": {"on_each_member's_sign": {"agree": 7, "disagree": 0, "too_close_to_tell": 4}, "on_each_pair's_order": {"agree": 44, "disagree": 0, "too_close_to_tell": 11}, "mean_difference": -0.0391, "mean_absolute_difference_as_percent_of_the_mean_size": 17.1, "mean_absolute_difference_in_changes_between_members_as_percent_of_their_mean_size": 15.9}, "RPBE against r²SCAN": {"on_each_member's_sign": {"agree": 5, "disagree": 0, "too_close_to_tell": 4}, "on_each_pair's_order": {"agree": 27, "disagree": 0, "too_close_to_tell": 9}, "mean_difference": -0.0367, "mean_absolute_difference_as_percent_of_the_mean_size": 16.3, "mean_absolute_difference_in_changes_between_members_as_percent_of_their_mean_size": 14.2}, "HSE06 against r²SCAN": {"on_each_member's_sign": {"agree": 2, "disagree": 0}, "on_each_pair's_order": {"agree": 1, "disagree": 0}, "mean_difference": -0.005, "mean_absolute_difference_as_percent_of_the_mean_size": 1.9, "mean_absolute_difference_in_changes_between_members_as_percent_of_their_mean_size": 1.9}}}, {"quantity": "O 1s binding energy from the clean face's vacuum level, in eV", "methods_and_checks": ["Plane-wave PAW DFT in VASP 6.6.1, as the difference of total energies with and without a core hole, corrected on a surface for the hole's periodic images. Each functional takes the same structure, which r²SCAN+rVV10 in our DFT code relaxed, mostly from a learned potential's proposal. Each element's binding energies are tied to one measured line, so the functionals' agreement on their size shows little, and it's their changes between members that test them. The runs have a frozen core, and on our test molecules r²SCAN's 2p shifts of Al, Si, P and S were on average 6 to 7% larger than all-electron PySCF's, by up to 0.6 eV, and some metals' were off by as large a share or more. A small shift whose initial- and final-state parts nearly cancel can be off by a larger one. A member with unlike atoms of an element gives the sort that its note names. Unless the quantity names an element, that atom can be of another element from one member to the next, as the one that binds comes first. Outside metals each face has its own zero, its vacuum level, so a change of binding energy between faces includes that of their potentials, and spectra wouldn't show it as it stands. Members can differ in their site and coverage, and their own records have the known errors."], "members": [{"member": "Si(100)-(2×1), with one H on each dimer atom", "note": "1s of O, bonded to 2 Si of the surface", "r²SCAN": 535.99, "HSE06": 535.9, "PBEsol": 536.03}, {"member": "α-cristobalite SiO₂(101) with 2.4 OSiMe₃ and 2.4 OH per nm²", "note": "1s of O in N2O, bonded to N, and to Si of the surface; its sort is unchecked against measurements", "r²SCAN": 537.43, "HSE06": 537.43, "PBEsol": 537.5}], "agreement": {"margin": 0.1, "all methods": {"on_each_member's_sign": {"agree": 2, "disagree": 0}, "on_each_pair's_order": {"agree": 1, "disagree": 0}}, "HSE06 against r²SCAN": {"on_each_member's_sign": {"agree": 2, "disagree": 0}, "on_each_pair's_order": {"agree": 1, "disagree": 0}, "mean_difference": -0.045, "mean_absolute_difference_as_percent_of_the_mean_size": 0.0, "mean_absolute_difference_in_changes_between_members_as_percent_of_their_mean_size": 6.3}, "PBEsol against r²SCAN": {"on_each_member's_sign": {"agree": 2, "disagree": 0}, "on_each_pair's_order": {"agree": 1, "disagree": 0}, "mean_difference": 0.055, "mean_absolute_difference_as_percent_of_the_mean_size": 0.0, "mean_absolute_difference_in_changes_between_members_as_percent_of_their_mean_size": 2.1}}}, {"quantity": "N 1s binding energy from the clean face's vacuum level, in eV", "methods_and_checks": ["Plane-wave PAW DFT in VASP 6.6.1, as the difference of total energies with and without a core hole, corrected on a surface for the hole's periodic images. Each functional takes the same structure, which r²SCAN+rVV10 in our DFT code relaxed, mostly from a learned potential's proposal. Each element's binding energies are tied to one measured line, so the functionals' agreement on their size shows little, and it's their changes between members that test them. The runs have a frozen core, and on our test molecules r²SCAN's 2p shifts of Al, Si, P and S were on average 6 to 7% larger than all-electron PySCF's, by up to 0.6 eV, and some metals' were off by as large a share or more. A small shift whose initial- and final-state parts nearly cancel can be off by a larger one. A member with unlike atoms of an element gives the sort that its note names. Unless the quantity names an element, that atom can be of another element from one member to the next, as the one that binds comes first. Outside metals each face has its own zero, its vacuum level, so a change of binding energy between faces includes that of their potentials, and spectra wouldn't show it as it stands. Members can differ in their site and coverage, and their own records have the known errors."], "members": [{"member": "Si(100)-(2×1), with one H on each dimer atom", "note": "1s of N in N2 (which has no bond to the surface), bonded to N; its own record has a doubt. Its energy was slow to settle, probably as electrons drifted into a level that the hole pulls down, so every functional's value may include some or all of that transfer.", "r²SCAN": 405.94, "HSE06": 406.47, "PBEsol": 405.86}, {"member": "α-cristobalite SiO₂(101) with 2.4 OSiMe₃ and 2.4 OH per nm²", "note": "1s of N in N2O, bonded to N, and to C of the surface; its own record has a doubt; its sort is unchecked against measurements. Its energy was slow to settle, probably as electrons drifted into a level that the hole pulls down, so every functional's value may include some or all of that transfer.", "r²SCAN": 405.15, "HSE06": 405.3, "PBEsol": 405.15}], "agreement": {"margin": 0.1, "all methods": {"on_each_member's_sign": {"agree": 2, "disagree": 0}, "on_each_pair's_order": {"agree": 1, "disagree": 0}}, "HSE06 against r²SCAN": {"on_each_member's_sign": {"agree": 2, "disagree": 0}, "on_each_pair's_order": {"agree": 1, "disagree": 0}, "mean_difference": 0.34, "mean_absolute_difference_as_percent_of_the_mean_size": 0.1, "mean_absolute_difference_in_changes_between_members_as_percent_of_their_mean_size": 48.1}, "PBEsol against r²SCAN": {"on_each_member's_sign": {"agree": 2, "disagree": 0}, "on_each_pair's_order": {"agree": 1, "disagree": 0}, "mean_difference": -0.04, "mean_absolute_difference_as_percent_of_the_mean_size": 0.0, "mean_absolute_difference_in_changes_between_members_as_percent_of_their_mean_size": 10.1}}}]}